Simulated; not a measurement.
{"formula": "CaAl2Si3O10·2H2O", "space_group": "Cc", "property": "orbital make-up of the electronic states", "method": {"name": "r²SCAN, with Löwdin's projections of the states", "program": "our DFT code", "known_error": "In our tests on 61 crystals, our DFT code and VASP agreed within 0.05 eV on a centre and 1 point on a share nine times in ten, but another choice of orbitals often changes a share by 10 to 60% of itself, and typically moves a centre by 0.1 eV, or by 0.3 for an early metal's d and 0.7 for a metal's p."}, "notes": ["Our DFT code projects the states on free atoms' orbitals, made orthogonal by Löwdin's method, and our own script averages over energy, so counts and shares are approximate.", "A shell's centre is the mean energy of the middle 80% of its filled states, over all its element's atoms, and its marks are the means around their 10% and 90% points. Its count includes its share of the bonds, so a formally empty shell has one too.", "What a shell has below the lowest energy that is counted, as in the 2s bands of N, O and F, is left out, so its count can be short.", "Energies are from the valence-band top, and states are counted down to −12 eV. A shell may have gaps between its marks, so its centre is a mean and needn't be a level. Weight in a distant band can pull a mark far out, and the centre too.", "The shares of the highest filled and the lowest empty state are means over any states that are degenerate with them. Those within 0.3 eV can differ, since a flatter band nearby can outweigh that state.", "The empty d shell of Ca is projected on for the shares, and not for the counts.", "The d shell of Ca is wide enough to take in part of the neighbours' states, so its weight in the filled states can be too high.", "The remaining notes are on the crystal's structure and ground state.", "The gap in r²SCAN is typically 20 to 30% too narrow, by our tests."], "caution": "Some of these results are doubtful; see the notes after them.", "structure": {"cell": {"a": 6.521, "b": 18.126, "c": 9.957, "beta": 109.11}, "sites": [["Ca", "4a", -0.0035, 0.1448, -0.0006], ["Al", "4a", 0.0667, 0.3398, 0.13], ["Al", "4a", 0.3847, 0.0834, 0.2643], ["H", "4a", 0.0082, 0.1358, 0.7163], ["H", "4a", 0.1192, 0.4559, 0.4871], ["H", "4a", 0.1972, 0.4135, 0.6331], ["H", "4a", 0.2447, 0.1092, 0.7923], ["Si", "4a", 0.1942, 0.2217, 0.367], ["Si", "4a", 0.267, 0.0294, 0.5211], ["Si", "4a", 0.3539, 0.3736, 0.9303], ["O", "4a", 0.0165, 0.0562, 0.4518], ["O", "4a", 0.1213, 0.1319, 0.81], ["O", "4a", 0.1497, 0.389, 0.789], ["O", "4a", 0.1813, 0.3038, 0.3013], ["O", "4a", 0.215, 0.161, 0.2516], ["O", "4a", 0.2307, 0.4228, 0.5452], ["O", "4a", 0.2639, 0.0512, 0.091], ["O", "4a", 0.2805, 0.3633, 0.0689], ["O", "4a", 0.3787, 0.023, 0.3983], ["O", "4a", 0.4013, 0.087, 0.6416], ["O", "4a", 0.4098, 0.2265, 0.5087], ["O", "4a", 0.4818, 0.2991, 0.91]], "relaxed_in": "r²SCAN", "starting_structure": "a calculated one from the Materials Project"}, "values": {"filled_shells": {"Al 3p": {"electrons_per_atom": 0.7, "centre_eV": -3.36, "lower_mark_eV": -5.3, "upper_mark_eV": -1.3}, "H 1s": {"electrons_per_atom": 0.3, "centre_eV": -6.28, "lower_mark_eV": -6.8, "upper_mark_eV": -3.7}, "Si 3p": {"electrons_per_atom": 0.9, "centre_eV": -4.03, "lower_mark_eV": -6.0, "upper_mark_eV": -1.8}, "O 2p": {"electrons_per_atom": 5.2, "centre_eV": -2.46, "lower_mark_eV": -5.9, "upper_mark_eV": -0.5}}, "shares_within_0.3_eV_of_the_valence_band_top_percent": {"O 2p": 98, "the rest": 1}, "shares_within_0.3_eV_of_the_conduction_band_bottom_percent": {"H 1s": 10, "O 2p": 2, "Al 3p": 2, "Ca 3d": 1, "Si 3p": 1, "the rest": 83}, "shares_of_the_highest_filled_state_percent": {"O 2p": 98, "the rest": 1}, "shares_of_the_lowest_empty_state_percent": {"H 1s": 10, "Ca 3d": 1, "O 2p": 1, "Al 3p": 1, "the rest": 87}}, "ground_state": {"method": "r²SCAN", "program": "our DFT code", "energy_above_hull_meV_per_atom": 21, "magnetic_order": "none"}, "notes_on_the_results": {"notes": ["The rest of the states lies in shells that aren't named, such as most elements' outer s, or in no orbital, as between the atoms. At the conduction-band bottom it is so large that the named shells are a poor description. Most metals' empty p shells aren't projected on, so their neighbours' counts and shares take in part of that weight."]}, "run_times": {"this_property": ["Our DFT code, r²SCAN single point with density of states, 2 runs (44 atoms, 75 k-points, 600-point k-mesh for the density of states): 3.7 to 3.8 min each on 16 vCPUs (AMD EPYC).", "Of these, the runs added for the analysis of the shells (methods run: r²SCAN) used 61 vCPU-minutes.", "Of these, the runs added for the analysis of the band edges (methods run: r²SCAN) used 60 vCPU-minutes.", "A calculation may also rest on runs that weren't added for it."]}}